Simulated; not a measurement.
{"formula": "NaMgF3", "space_group": "Pnma", "property": "electronic permittivity and Born charges", "method": {"name": "HSE06 perturbation theory, with the ions held, on the structure from r²SCAN", "program": "dft", "known_error": "In our tests of HSE06 on 19 crystals without moments, the electronic permittivity was typically 2% from the measured one, and at worst 35% too low."}, "notes": ["The indices and the reflectance, at normal incidence, hold well below the gap and above the vibrations, and the polarisability is by Clausius and Mossotti's relation. A single permittivity is a mean over directions, and the single index and the reflectance follow from the mean electronic permittivity. The principal indices are listed lowest first, and the birefringence is their spread.", "Tensors have x along a and y in the plane of a and b, and a Born tensor is that of the atom at its site's listed position, with a row for each direction of the field. An element's sites are numbered in the structure's order.", "The structure's stability wasn't tested in HSE06.", "The remaining notes are on the crystal's structure and ground state.", "The gap of a halide in r²SCAN is typically 25 to 35% too narrow, by our tests."], "caution": "The crystal's structure or ground state is in some doubt; see the notes after the results.", "values": {"electronic_permittivity": 1.87, "refractive_index": 1.37, "principal_refractive_indices": [1.367, 1.367, 1.368], "birefringence": 0.001, "reflectance_below_the_gap": 0.024, "electronic_polarisability_Å3_per_formula_unit": 2.98, "electronic_permittivity_tensor": [[1.87, 0, 0], [0, 1.87, 0], [0, 0, 1.87]], "born_charges_e": [{"site": "Na", "mean": 1.08, "tensor": [[1.07, 0, 0.01], [0, 1.08, 0], [0.01, 0, 1.07]]}, {"site": "Mg", "mean": 1.98, "tensor": [[1.98, -0.01, -0.01], [-0.02, 1.98, -0.02], [0.02, 0.04, 1.97]]}, {"site": "F1", "mean": -1.01, "tensor": [[-0.88, 0, -0.02], [0, -1.24, 0], [-0.01, 0, -0.92]]}, {"site": "F2", "mean": -1.02, "tensor": [[-1.08, 0.01, 0.17], [0.01, -0.91, -0.01], [0.17, -0.01, -1.07]]}]}, "measured": ["The measured refractive index is 1.364, a mean over directions, for sodium light, at 298 K, on twinned natural crystals (Chao et al., The American Mineralogist, 1961).", "An index that is measured with visible or near-infrared light lies above its long-wavelength limit, and the more so the nearer the light is to the gap.", "Measured: refractive index 1.364 (neighborite, at 589 nm, mean index).", "Measured: refractive index 1.364 (orthorhombic perovskite (neighborite), at 589 nm).", "Measured: size of the birefringence 0.003 (neighborite, at 589 nm)."], "structure": {"cell": {"a": 5.483, "b": 7.622, "c": 5.318}, "sites": [["Na", "4c", 0.0523, 0.25, 0.486], ["Mg", "4a", 0, 0, 0], ["F", "4c", 0.469, 0.25, 0.595], ["F", "8d", 0.2039, 0.5498, 0.7009]], "relaxed_in": "r²SCAN", "starting_structure": "a measured one from the Crystallography Open Database"}, "ground_state": {"method": "r²SCAN", "program": "dft", "energy_above_hull_meV_per_atom": 0, "magnetic_order": "none"}, "notes_on_the_results": {"notes": ["The remaining notes are on the crystal's structure and ground state.", "Only estimates put some other structures of this formula higher, so one may still be lower. They rest partly on a stored DFT result in the DFT code's r²SCAN, and partly on a structure that a learned potential relaxed, and DFT didn't."]}, "run_times": {"this_property": ["HSE06 single point (20 atoms, 18 k-points): 12 s on 16 vCPUs (AMD EPYC).", "HSE06 DFPT permittivity and Born charges with their ground state (20 atoms, 18 k-points, further k-points of its own for the field's response): 46 s on 16 vCPUs (AMD EPYC).", "Together these used 15 vCPU-minutes."]}}